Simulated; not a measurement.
{"formula": "CoRuGaGe", "space_group": "F-43m", "property": "Mössbauer parameters", "of": {"nucleus": "99Ru"}, "method": {"name": "r²SCAN", "program": "dft", "known_error": "In our tests its isomer shifts missed 11 measured ones by 0.06 mm/s on average, of a range of 1.9."}, "notes": ["The parameters are for atoms at rest. Velocities are for the γ ray of 89.4 keV. The coupling is eQVzz, for the excited level's tabulated quadrupole moment Q of +231 mb (Stone, IAEA, INDC(NDS)-0833, 2021).", "The hyperfine field rests on the calculated magnetic order, leaves out its orbital and dipolar parts, which can be as large, and isn't given as a value. In our tests on two oxides, with parallel spins, it was 0.9 and 2.9 times the measured one.", "The isomer shift is against Ru metal, from the density at the nucleus by a straight line that is fitted to the measured shifts of 11 sites. Four of those are complex ions, which we calculated in salts of our own choice. We haven't compared this nucleus's calculated couplings with measured ones.", "The gradients are those of the magnetic state, whose order, uneven filling of the orbitals or slight distortion can give a site a gradient or an asymmetry that the structure's symmetry forbids.", "The remaining notes are on the crystal's structure and ground state.", "r²SCAN puts the magnetic metals Cr, Fe and Co too low in energy beside many of their compounds, so one that has been made can seem unstable, most of all where that element is among its competing phases.", "r²SCAN can give a metal moments that are too large, or that the real one lacks, and can choose the wrong order."], "caution": "The crystal's structure or ground state is in some doubt; see the notes after the results.", "structure": {"cell": {"a": 5.893}, "sites": [["Co", "4a", 0, 0, 0], ["Ru", "4b", 0.5, 0.5, 0.5], ["Ga", "4c", 0.25, 0.25, 0.25], ["Ge", "4d", 0.75, 0.75, 0.75]], "relaxed_in": "r²SCAN", "starting_structure": "a calculated one from the Alexandria database"}, "values": {"sites": {"Ru": {"isomer_shift_mm_per_s": -0.51, "quadrupole_coupling_mm_per_s": 0.05, "Vzz_1e21_V_per_m2": 0.65, "asymmetry": 0, "Vzz_axis": "along ⟨100⟩", "contact_hyperfine_field_T": null}}}, "ground_state": {"method": "r²SCAN", "program": "dft", "energy_above_hull_meV_per_atom": 138, "magnetic_order": "antiferromagnetic"}, "notes_on_the_results": {"notes": ["At Ru the calculation gives a contact hyperfine field of size 9.1 T.", "By Löwdin's projections, Ru's d orbitals hold 7.63 electrons, and dxy + dx²−y² − (dxz + dyz)/2 − dz² is 0.00, with z along the axis of Vzz. These counts move charge from anions to cations, so they compare only between sites with like neighbours, and to about 0.03 electron. A positive imbalance makes Vzz more positive, but uneven p orbitals, which aren't counted, often outweigh it.", "The structure's symmetry would allow no gradient at Ru, but the magnetic order, or a distortion too slight to be shown, breaks that symmetry.", "The remaining notes are on the crystal's structure and ground state.", "In its magnetic order, a distortion strains the crystal by up to 0.4%, which is averaged out in the structure that is given."]}, "run_times": {"this_property": ["r²SCAN single point with electric field gradients, 2 runs (8 atoms, spin-polarised): 1.9 min (1,792 k-points) and 2.5 min (3,872 k-points) on 16 vCPUs (Intel Xeon).", "r²SCAN single point (8 atoms, 864 k-points, spin-polarised): 3.2 min on 4 vCPUs (AMD EPYC).", "Together these used 84 vCPU-minutes."]}}